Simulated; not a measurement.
{"fragment": "H2", "formula": "H2", "face": "IrSi(011)", "about": "Part of a network of reactions for the thermal atomic layer deposition of IrSi on itself. The slab was cut from the crystal at rev-vdW-DF2's lattice (a = 5.556, b = 3.295, c = 6.265 Å), and is 7.4 Å thick, with its lowest 50% of atoms held and Si outermost. In rev-vdW-DF2 it had the lowest surface energy, by only 1 to 3%, of 38 endings of 9 low-index faces that aren't polar, each in its smallest cell, at chemical potentials midway between those of the film's equilibria with its two neighbouring solids. In rev-vdW-DF2's tests of this slab with Cl, CO and an adatom, a finer k-mesh than the energies' moved an energy of adsorption by up to 0.03 eV (1.6%), and more held layers by 0.07 eV (4.1%), where the percentages are of those energies' mean size.", "method": "Plane-wave PAW DFT. rev-vdW-DF2 made the structures and vibrations, from starts that learned potentials proposed, and r²SCAN+rVV10, optB88-vdW and RPBE are single points on those structures. optB88-vdW is close kin to rev-vdW-DF2, so their agreement shows little, and RPBE has no dispersion, so it binds large fragments too weakly. A star marks what is adsorbed. Each fragment is alone in its cell on a clean face, where a film that grows is crowded and rough. Energies are electronic, with no zero-point energy unless they say so. The slab is Ir48Si48, with its lowest 48 atoms held, in a cell of 1.57 nm² by 25 Å, with a dipole correction. Its k-mesh is 2×2 shifted for structures and 2×2 shifted for energies, which are extrapolated from a Gaussian smearing of 0.2 eV. Each energy had a search for lower electronic states. rev-vdW-DF2's also tested for a magnet, and the other methods have spin only where it found one. Free molecules and solids were relaxed in rev-vdW-DF2 too, in cells and meshes of their own, and each method has one cutoff for them and the slab. Atoms count as bonded within 1.22 times the sum of their covalent radii plus 0.1 Å, and hollows of different stacking aren't told apart. Wavenumbers are with the slab held still, so by the reduced mass the stretch of a bond to one of its atoms is too low, by up to about half where that atom is much the lighter.", "search": "The learned potential PET-MAD relaxed 40 starts, which were made by bringing the free molecule down onto the face, so a form that lies behind a barrier isn't among them. It then tried 16 changes to the lowest. Another learned potential relaxed 48 more starts. DFT relaxed 5 of the proposed structures.", "known_errors": ["Against 9 binding energies of H, O and small molecules on Ru, Rh and Ir, derived from measurements, the mean absolute error was 0.33 eV (29% of the mean size) in rev-vdW-DF2, 0.49 (43%) in r²SCAN+rVV10, 0.33 (29%) in optB88-vdW and 0.29 (25%) in RPBE. In rev-vdW-DF2, all of them were too strong. RPBE's error is mostly that of NH₃ and two alkanes, which it binds too weakly or not at all. In rev-vdW-DF2, 7 differences between them of over 0.2 eV (0.61 on average) were 25% off, and 100% had the right sign. So rev-vdW-DF2 missed our pass mark (0.2 eV and 25%, with differences under 50% off and 85% right in sign). Trends between faces are barely tested. No measured case had a halogen, a precursor or a large ligand, or was on Mo or a compound.", "A random 75 early fragments were searched again, about three times as hard and from another seed. In rev-vdW-DF2 that found a state over 0.1 eV lower (3% of a mean formation energy) in 6 of them, by at most 0.8 eV. The larger ones among them had had about 50 to 65 starts on PET-MAD, where later ones have 112."], "adsorption_energy_eV": {"reaction": "H2(g) → H2*", "rev-vdW-DF2": -0.06, "r²SCAN+rVV10": -0.07, "optB88-vdW": -0.07, "RPBE": 0.02, "range": "0.09 eV, of values near zero (0.01 eV without RPBE)", "signs": "too near zero to tell"}, "desorption": {"about": "Whole, by detailed balance with an ideal gas, assuming that every collision sticks with no barrier, on 15 sites a nm². It may react sooner. The adsorbate's atoms vibrate harmonically on a rigid slab, with imaginary modes and those under 50 cm⁻¹ raised to that, which understates the entropy of what is loosely bound.", "°C": [200, 300, 400], "rev-vdW-DF2_zero_point_change_on_adsorbing_eV": 0.04, "free_energy_of_adsorption_at_10_Pa_eV": {"rev-vdW-DF2": [0.66, 0.8, 0.93], "r²SCAN+rVV10": [0.64, 0.78, 0.92], "optB88-vdW": [0.65, 0.79, 0.92]}, "log10_rate_constant_per_s": {"rev-vdW-DF2": [11.8, 11.7, 11.6], "r²SCAN+rVV10": [11.6, 11.6, 11.5], "optB88-vdW": [11.7, 11.6, 11.6], "range": [0.2, 0.1, 0.1]}, "unbound_at_this_structure_or_too_weakly_bound_for_a_rate_in": ["RPBE"]}, "in_rev-vdW-DF2": {"bonded": "no bond to the slab", "bonds_to_the_slab_Å": "none, and the nearest contact is 3.62 Å", "own_bonds_Å": {"H1–H2": 0.75}, "bader_charge_e": -0.01, "bader_charges_e": {"H1": -0.01, "H2": -0.0}, "work_function_eV": {"clean": 4.95, "with_it": 4.94}, "largest_move_of_a_slab_atom_Å": 0.01, "wavenumbers_cm-1": "26i 81 125 170 195 4260", "structure_Å": "H1 0.00 0.00 3.20; H2 0.00 -0.22 2.48"}, "run_times": ["a search for a fragment's poses with the learned potential PET-MAD (98 atoms): 167 s on 16 vCPUs (AMD EPYC).", "relaxations with a learned potential, and not DFT (98 atoms): 4 s on one shared H100.", "rev-vdW-DF2 relaxation of a slab, 6 runs (96 to 98 atoms): 55 to 336 s each on 16 vCPUs (AMD EPYC).", "rev-vdW-DF2 single point on a slab, with a search for lower electronic states, 3 runs (96 to 98 atoms): 29 to 266 s each on 16 vCPUs (AMD EPYC).", "r²SCAN+rVV10 single point on a slab, with a search for lower electronic states, 2 runs (96 to 98 atoms): 116 to 137 s each on 16 vCPUs (AMD EPYC).", "optB88-vdW single point on a slab, with a search for lower electronic states, 2 runs (96 to 98 atoms): 31 to 77 s each on 16 vCPUs (AMD EPYC, Intel Xeon).", "RPBE single point on a slab, with a search for lower electronic states, 2 runs (96 to 98 atoms): 21 to 36 s each on 16 vCPUs (AMD EPYC, Intel Xeon).", "rev-vdW-DF2 force constants of an adsorbate by finite differences in the DFT code (98 atoms): 219 s on 16 vCPUs (AMD EPYC)."]}